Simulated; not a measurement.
{"formula": "ReCl2F6", "space_group": "Pc", "property": "magnetic ground state among collinear orders", "method": {"name": "r²SCAN+rVV10", "program": "dft", "known_error": "On insulators without a U in our tests, it told rightly whether a magnet has a net moment or is an antiferromagnet in 124 of 135, missed measured ordered moments by 0.4 μB on average, and gave an order to 9 of 22 that really have none. Its competing phases and elements may have used any of our builds. Put on one zero, their energies agreed within 0.13 meV per atom in nine of ten, but about one magnetic run in fifty ended in another state."}, "notes": ["The moments are spins alone, and a site's is that within a sphere whose radius is about 0.4 of its atom's shortest bond. That holds only a third to three quarters of a 4d or 5d ion's spin.", "A label such as F2 counts that element's sites, in the structure's order.", "The values with spin–orbit coupling rest on a further run, with no atom moved and the spins started along c. All the others leave it out.", "Without a U, the gap in r²SCAN+rVV10 of a compound with moments on an open d shell can be several times too narrow.", "The magnetic orders were compared without spin–orbit coupling, which is strong on Re, and can change which is lowest."], "caution": "Some of these results are doubtful; see the notes after them.", "structure": {"cell": {"a": 4.826, "b": 4.702, "c": 14.107, "beta": 90.51}, "sites": [["Re", "2a", 0, 0.3106, 0], ["Cl", "2a", 0.4147, 0.0393, 0.2467], ["Cl", "2a", 0.5842, 0.4264, 0.256], ["F", "2a", 0.139, 0.5513, 0.9101], ["F", "2a", 0.1395, 0.5278, 0.0976], ["F", "2a", 0.3119, 0.0836, -0.0026], ["F", "2a", 0.6882, 0.5377, 1.0026], ["F", "2a", 0.8596, 0.0961, 0.9019], ["F", "2a", 0.8616, 0.0676, 0.0893]], "relaxed_in": "r²SCAN+rVV10", "starting_structure": "a calculated one from the Alexandria database"}, "values": {"magnetic_order": "ferromagnetic", "kind_of_order_is_decided_in_this_method": false, "net_moment_μB_per_formula_unit": 1.0, "magnetisation_T": 0.073, "site_moments_μB": {"Re": 0.43, "F2": 0.03, "F3": 0.04, "F4": 0.04, "F5": 0.03}, "with_spin_orbit": {"sizes_of_spin_moments_μB": {"Re": 0.41}, "net_spin_moment_μB_per_formula_unit": 0.95}, "without_it_on_the_same_k_points": {"sizes_of_spin_moments_μB": {"Re": 0.43}, "net_spin_moment_μB_per_formula_unit": 1.0}, "list_of_orders": [{"order": "parallel spins", "energy_meV_per_magnetic_atom": 0}, {"order": "spins opposed in none of the Re–Re pairs at 4.70 Å, none at 4.83 Å and half at 7.27 Å", "energy_meV_per_magnetic_atom": 0.0}, {"order": "spins opposed in none of the Re–Re pairs at 4.70 Å, none at 4.83 Å and all at 7.27 Å", "energy_meV_per_magnetic_atom": 0.1}, {"order": "spins opposed in none of the Re–Re pairs at 4.70 Å, all at 4.83 Å and all at 7.27 Å", "energy_meV_per_magnetic_atom": 0.2}, {"order": "spins opposed in all of the Re–Re pairs at 4.70 Å, none at 4.83 Å and none at 7.27 Å", "energy_meV_per_magnetic_atom": 1.5}]}, "ground_state": {"method": "r²SCAN+rVV10", "program": "dft", "energy_above_hull_meV_per_atom": 25}, "notes_on_the_results": {"notes": ["By their coarse meshes of k-points, the list's energies can be several meV off.", "The crystal's relaxation moved far from the starting structure.", "The magnetic order is undecided, since the lowest states are too close to rank with confidence. One of them has opposed spins and no net moment, and the values are for another.", "This is the lowest state found from 18 collinear starts. The list's distances and energies, per Re, are from rougher runs with fewer k-points, on the structure relaxed from parallel spins. In the rougher runs, an opposed order at +1.7 meV per Re has a gap in r²SCAN+rVV10 that is 0.10 eV wider than parallel spins'. The list leaves out further states, from +0.2 up."]}}